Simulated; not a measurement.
{"formula": "C12H11CdCl2N5O3", "space_group": "P-1", "property": "band gap under pressure", "method": {"name": "r²SCAN+rVV10, from cells of slightly less and more volume with the shape and atoms relaxed, at 0 K", "program": "dft", "known_error": "In our tests of r²SCAN on nine mostly stiff crystals without moments, the gap's dE/d ln V was on average 1.0 eV from the measured one and its dE/dP 7 meV per GPa, though a soft crystal's error per GPa can be many times that."}, "notes": ["Its molecules, chains or layers are only weakly bound to one another, so the modulus, and any slope per GPa, is rough.", "The remaining notes are on the crystal's structure and ground state.", "The gap in r²SCAN+rVV10 is typically 20 to 30% too narrow, by our tests."], "structure": {"cell": {"a": 7.153, "b": 9.149, "c": 11.325, "alpha": 82.58, "beta": 90.02, "gamma": 88.43}, "sites": [["Cd", "2i", 0.2498, 0.4171, 0.4957], ["C", "2i", 0.0755, -0.0003, 0.7284], ["C", "2i", 0.1076, 0.144, 0.6801], ["C", "2i", 0.1283, 0.8873, 0.6631], ["C", "2i", 0.2132, 0.9217, 0.5531], ["C", "2i", 0.2231, 0.5755, 0.076], ["C", "2i", 0.2272, 0.4652, 0.0018], ["C", "2i", 0.2421, 0.0693, 0.511], ["C", "2i", 0.3167, 0.5173, 0.8956], ["C", "2i", 0.3318, 0.8314, 0.0662], ["C", "2i", 0.3369, 0.1101, 0.3976], ["C", "2i", 0.367, 0.6598, 0.9068], ["C", "2i", 0.4713, 0.7624, 0.8233], ["O", "2i", 0.0862, 0.2894, 0.1288], ["O", "2i", 0.1642, 0.2381, 0.9527], ["O", "2i", 0.5039, 0.8901, 0.8353], ["N", "2i", 0.1548, 0.3224, 0.0296], ["N", "2i", 0.1873, 0.1776, 0.5743], ["N", "2i", 0.3072, 0.6928, 0.0175], ["N", "2i", 0.3727, 0.2472, 0.3692], ["N", "2i", 0.4676, 0.3042, 0.2734], ["H", "2i", 0.0103, 0.9755, 0.8147], ["H", "2i", 0.0692, 0.2366, 0.7268], ["H", "2i", 0.1026, 0.7737, 0.6969], ["H", "2i", 0.1651, 0.5759, 0.164], ["H", "2i", 0.2569, 0.836, 0.5002], ["H", "2i", 0.2589, 0.9215, 0.0109], ["H", "2i", 0.2756, 0.8182, 0.156], ["H", "2i", 0.3383, 0.4559, 0.8215], ["H", "2i", 0.3775, 0.0249, 0.3436], ["H", "2i", 0.4796, 0.8558, 0.0693], ["H", "2i", 0.4841, 0.4142, 0.2739], ["Cl", "2i", 0.0463, 0.5256, 0.648], ["Cl", "2i", 0.433, 0.6217, 0.3687]], "relaxed_in": "r²SCAN+rVV10", "starting_structure": "a measured one from the Crystallography Open Database"}, "values": {"gap_slope_with_pressure_meV_per_GPa": -102, "gap_slope_with_log_volume_eV": 1.56, "least_direct_gap_slope_with_log_volume_eV": 1.67, "hydrostatic_bulk_modulus_GPa": 15.3}, "ground_state": {"method": "r²SCAN+rVV10", "program": "dft", "energy_above_hull_meV_per_atom": 327, "band_gap_eV": 2.43, "magnetic_order": "none"}, "notes_on_the_results": {"notes": ["With 2% less and more volume (steps of 0.02 in ln V), and the shape and atoms relaxed, the pressure changes by +0.33 and −0.28 GPa, which is a bulk modulus of 15.3 GPa. Each 1% of volume changes a by 0.29%, b by 0.32% and c by 0.38%, and the angles too.", "The r²SCAN+rVV10 gap changes by −33 meV when squeezed and by +29 meV when stretched, so dE/d ln V is 1.56 eV and dE/dP is −101.6 meV per GPa.", "The least direct gap changes by −34 meV when squeezed and by +32 meV when stretched, so its dE/d ln V is 1.67 eV and its dE/dP is −109.0 meV per GPa.", "The remaining notes are on the crystal's structure and ground state.", "Its volume ends 6% smaller than in the measured structure from which it began. The calculation leaves out thermal and zero-point expansion."]}, "run_times": {"this_property": ["r²SCAN+rVV10 relaxation in a fixed cell, 11 runs (68 atoms, 60 k-points): from 48 s (6 steps) to 5.2 min (8 steps) on 16 vCPUs, summing to 33 min.", "r²SCAN+rVV10 single point with band energies, 3 runs (68 atoms, 18 k-points, bands at 66 k-points): 17 to 60 s each on 16 vCPUs, summing to 2.2 min.", "Together these used 9.3 vCPU-hours."]}}